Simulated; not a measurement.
{"formula": "MgS", "space_group": "Fm-3m", "property": "the elastic constants, and the bulk, shear and Young's moduli", "method": {"name": "small strains, starting from the crystal as relaxed in MS2", "program": "VASP 6.6.1", "run_in": "MS2", "as_run": ["VASP strained the relaxed crystal, in MS2."], "in_general": "The cell is strained slightly along each independent direction, its atoms are relaxed, and the elastic constants are read from the stresses, in the ground state's own method and magnetic order. The moduli are Hill's means for a dense polycrystal at 0 K. They say how a perfect crystal gives at first, and nothing of when it yields or breaks. Our DFT code, VASP or ABINIT gives the forces and stresses, and our own scripts fit the constants to them. Outside our DFT code they also relax the atoms, and they correct VASP's stress for its cutoff."}, "notes": ["VASP strained the relaxed crystal, in MS2."], "structure": {"cell": {"a": 5.182}, "sites": [["Mg", "4a", 0, 0, 0], ["S", "4b", 0.5, 0.5, 0.5]], "relaxed_in": "MS2", "starting_structure": "a measured one from the Crystallography Open Database"}, "values": {"bulk_modulus_in_GPa": 82, "shear_modulus_in_GPa": 58, "Young's_modulus_in_GPa": 141}, "notes_on_the_results": {"notes": ["Elastic constants in GPa (atoms relaxed under strains of about 1%): C₁₁ = 156, C₁₂ = 45.1, C₄₄ = 60.3.", "A polycrystal, by Hill's mean: bulk modulus 82.1 GPa, shear modulus 58.3 GPa, Young's modulus 141 GPa, Poisson's ratio 0.21."]}, "run_times": {"this_calculation": ["The learned potential PET-OMat, finite-difference Hessian to precondition DFT's relaxation, 2 runs (2 atoms): 1 s each on 4 vCPUs (AMD EPYC).", "VASP, MS2 relaxation in a fixed cell for the elastic constants, 2 runs (2 atoms, 8×8×8 k-mesh, 1 step): 21 s each on 4 vCPUs (AMD EPYC).", "Together these used 2.9 vCPU-minutes."]}}